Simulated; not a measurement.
{"series": "The B–Lu system: Hall coefficients", "what_changes": "the structure, and the share of Lu where the formulas differ", "about": "These values are gathered from the members' own records, and the series may have further members that aren't given here. A pair of members is compared in the methods that have both. The methods disagree on it if two put it in opposite orders, each by more than any stated margin, and it's otherwise too close to tell if one is within that margin. Signs are counted likewise. A percentage is null where the mean size is within the margin. Agreement between methods doesn't show that they're right.", "quantities": [{"quantity": "the mean weak-field Hall coefficient at 295 K, for equal mean free paths, in 1e-10 m³/C", "methods_and_checks": ["Plane-wave PAW DFT, on perfect crystals at zero pressure, some of which may really be disordered, or stable only at another pressure or temperature. The main method is r²SCAN. Every method takes the main one's 0 K lattice. The transport is semiclassical, and the scattering isn't calculated: all states are assumed to have equal paths. The mean is a third of the Hall tensor's trace, and is negative for electrons. Our Hall coefficients missed their lab check, which was fixed beforehand for equal paths. In 15 nonmagnetic compounds at room temperature, two of them silicides and none an aluminide, the main method's differed from the measured ones by a median 59%, with one sign wrong, and 5 of 14 elements' signs were wrong too. For equal times the compounds' differed by 57%, with no sign wrong. With the phonons' own scattering they differed by 39%, with no sign wrong, in the 14 that gave a value. Most of the measurements are of films or were read off figures, and three doubtful ones were left out. Other studies of three of our worst misses, which we looked for only afterwards, differ from those used by up to tenfold and lie nearer to ours, so these figures may overstate our errors up to twofold."], "members": [{"member": "LuB12 (Fm-3m)", "r²SCAN": -4.66, "PBEsol": -4.66, "LAK": -4.65, "HSE06": -4.66, "r²SCAN with spin–orbit coupling": -4.66}, {"member": "LuB4 (P4/mbm)", "note": "In r²SCAN its bands' parts of the mean Hall coefficient for equal paths nearly cancel, so unequal scattering could change even its sign. In r²SCAN its ρλ differs 2.2-fold between directions, so a polycrystal's Hall coefficient can lie far from this mean.", "r²SCAN": -4.83, "PBEsol": -4.9, "LAK": -4.77, "HSE06": -5.03, "r²SCAN with spin–orbit coupling": -4.89}, {"member": "LuB2 (P6/mmm)", "note": "In r²SCAN its bands' parts of the mean Hall coefficient for equal paths nearly cancel, so unequal scattering could change even its sign.", "r²SCAN": 0.079, "PBEsol": 0.156, "LAK": -0.034, "HSE06": -0.233, "r²SCAN with spin–orbit coupling": 0.076}], "agreement": {"margin": 0.05, "all methods": {"on_each_member's_sign": {"agree": 2, "disagree": 1}, "on_each_pair's_order": {"agree": 3, "disagree": 0}}, "PBEsol against r²SCAN": {"on_each_member's_sign": {"agree": 3, "disagree": 0}, "on_each_pair's_order": {"agree": 3, "disagree": 0}, "mean_difference": 0.00233, "mean_absolute_difference_as_percent_of_the_mean_size": 1.5, "mean_absolute_difference_in_changes_between_members_as_percent_of_their_mean_size": 3.0}, "LAK against r²SCAN": {"on_each_member's_sign": {"agree": 2, "disagree": 0, "too_close_to_tell": 1}, "on_each_pair's_order": {"agree": 3, "disagree": 0}, "mean_difference": -0.0143, "mean_absolute_difference_as_percent_of_the_mean_size": 1.9, "mean_absolute_difference_in_changes_between_members_as_percent_of_their_mean_size": 3.5}, "HSE06 against r²SCAN": {"on_each_member's_sign": {"agree": 2, "disagree": 1}, "on_each_pair's_order": {"agree": 3, "disagree": 0}, "mean_difference": -0.171, "mean_absolute_difference_as_percent_of_the_mean_size": 5.4, "mean_absolute_difference_in_changes_between_members_as_percent_of_their_mean_size": 6.4}, "r²SCAN with spin–orbit coupling against r²SCAN": {"on_each_member's_sign": {"agree": 3, "disagree": 0}, "on_each_pair's_order": {"agree": 3, "disagree": 0}, "mean_difference": -0.021, "mean_absolute_difference_as_percent_of_the_mean_size": 0.7, "mean_absolute_difference_in_changes_between_members_as_percent_of_their_mean_size": 1.2}}}, {"quantity": "the mean weak-field Hall coefficient at 295 K, for equal relaxation times, in 1e-10 m³/C", "methods_and_checks": ["Plane-wave PAW DFT, on perfect crystals at zero pressure, some of which may really be disordered, or stable only at another pressure or temperature. The main method is r²SCAN. Every method takes the main one's 0 K lattice. The transport is semiclassical, and the scattering isn't calculated: all states are assumed to have equal times. The mean is a third of the Hall tensor's trace, and is negative for electrons. Our Hall coefficients missed their lab check, which was fixed beforehand for equal paths. In 15 nonmagnetic compounds at room temperature, two of them silicides and none an aluminide, the main method's differed from the measured ones by a median 59%, with one sign wrong, and 5 of 14 elements' signs were wrong too. For equal times the compounds' differed by 57%, with no sign wrong. With the phonons' own scattering they differed by 39%, with no sign wrong, in the 14 that gave a value. Most of the measurements are of films or were read off figures, and three doubtful ones were left out. Other studies of three of our worst misses, which we looked for only afterwards, differ from those used by up to tenfold and lie nearer to ours, so these figures may overstate our errors up to twofold."], "members": [{"member": "LuB12 (Fm-3m)", "r²SCAN": -4.45, "PBEsol": -4.45, "LAK": -4.45, "HSE06": -4.47, "r²SCAN with spin–orbit coupling": -4.45}, {"member": "LuB4 (P4/mbm)", "note": "In r²SCAN its bands' parts of the mean Hall coefficient for equal paths nearly cancel, so unequal scattering could change even its sign. In r²SCAN its ρλ differs 2.2-fold between directions, so a polycrystal's Hall coefficient can lie far from this mean.", "r²SCAN": -6.91, "PBEsol": -7.38, "LAK": -6.57, "HSE06": -7.68, "r²SCAN with spin–orbit coupling": -7.12}, {"member": "LuB2 (P6/mmm)", "note": "In r²SCAN its bands' parts of the mean Hall coefficient for equal paths nearly cancel, so unequal scattering could change even its sign.", "r²SCAN": 0.551, "PBEsol": 0.594, "LAK": 0.387, "HSE06": 0.245, "r²SCAN with spin–orbit coupling": 0.551}], "agreement": {"margin": 0.05, "all methods": {"on_each_member's_sign": {"agree": 3, "disagree": 0}, "on_each_pair's_order": {"agree": 3, "disagree": 0}}, "PBEsol against r²SCAN": {"on_each_member's_sign": {"agree": 3, "disagree": 0}, "on_each_pair's_order": {"agree": 3, "disagree": 0}, "mean_difference": -0.142, "mean_absolute_difference_as_percent_of_the_mean_size": 4.3, "mean_absolute_difference_in_changes_between_members_as_percent_of_their_mean_size": 6.9}, "LAK against r²SCAN": {"on_each_member's_sign": {"agree": 3, "disagree": 0}, "on_each_pair's_order": {"agree": 3, "disagree": 0}, "mean_difference": 0.0587, "mean_absolute_difference_as_percent_of_the_mean_size": 4.2, "mean_absolute_difference_in_changes_between_members_as_percent_of_their_mean_size": 6.8}, "HSE06 against r²SCAN": {"on_each_member's_sign": {"agree": 3, "disagree": 0}, "on_each_pair's_order": {"agree": 3, "disagree": 0}, "mean_difference": -0.365, "mean_absolute_difference_as_percent_of_the_mean_size": 9.2, "mean_absolute_difference_in_changes_between_members_as_percent_of_their_mean_size": 10.1}, "r²SCAN with spin–orbit coupling against r²SCAN": {"on_each_member's_sign": {"agree": 3, "disagree": 0}, "on_each_pair's_order": {"agree": 3, "disagree": 0}, "mean_difference": -0.07, "mean_absolute_difference_as_percent_of_the_mean_size": 1.8, "mean_absolute_difference_in_changes_between_members_as_percent_of_their_mean_size": 2.8}}}, {"quantity": "the transverse magnetoresistance at 295 K, in 10 T and for a path of 10 nm, in %", "methods_and_checks": ["Plane-wave PAW DFT, on perfect crystals at zero pressure, some of which may really be disordered, or stable only at another pressure or temperature. The main method is r²SCAN. Every method takes the main one's 0 K lattice. The transport is semiclassical, and the scattering isn't calculated: all states are assumed to have equal paths. It's a mean over three axes at right angles, and has no lab check."], "members": [{"member": "LuB12 (Fm-3m)", "r²SCAN": 0.32, "PBEsol": 0.33, "LAK": 0.32, "HSE06": 0.31, "r²SCAN with spin–orbit coupling": 0.31}, {"member": "LuB4 (P4/mbm)", "r²SCAN": 3.4, "PBEsol": 3.4, "LAK": 3.4, "HSE06": 3.4, "r²SCAN with spin–orbit coupling": 3.9}, {"member": "LuB2 (P6/mmm)", "r²SCAN": 0.31, "PBEsol": 0.31, "LAK": 0.31, "HSE06": 0.3, "r²SCAN with spin–orbit coupling": 0.31}], "agreement": {"margin": 0.01, "all methods": {"on_each_member's_sign": {"agree": 3, "disagree": 0}, "on_each_pair's_order": {"agree": 2, "disagree": 0, "too_close_to_tell": 1}}, "PBEsol against r²SCAN": {"on_each_member's_sign": {"agree": 3, "disagree": 0}, "on_each_pair's_order": {"agree": 2, "disagree": 0, "too_close_to_tell": 1}, "mean_difference": 0.00333, "mean_absolute_difference_as_percent_of_the_mean_size": 0.2, "mean_absolute_difference_in_changes_between_members_as_percent_of_their_mean_size": 0.3}, "LAK against r²SCAN": {"on_each_member's_sign": {"agree": 3, "disagree": 0}, "on_each_pair's_order": {"agree": 2, "disagree": 0, "too_close_to_tell": 1}, "mean_difference": 0.0, "mean_absolute_difference_as_percent_of_the_mean_size": 0.0, "mean_absolute_difference_in_changes_between_members_as_percent_of_their_mean_size": 0.0}, "HSE06 against r²SCAN": {"on_each_member's_sign": {"agree": 3, "disagree": 0}, "on_each_pair's_order": {"agree": 2, "disagree": 0, "too_close_to_tell": 1}, "mean_difference": -0.00667, "mean_absolute_difference_as_percent_of_the_mean_size": 0.5, "mean_absolute_difference_in_changes_between_members_as_percent_of_their_mean_size": 0.3}, "r²SCAN with spin–orbit coupling against r²SCAN": {"on_each_member's_sign": {"agree": 3, "disagree": 0}, "on_each_pair's_order": {"agree": 2, "disagree": 0, "too_close_to_tell": 1}, "mean_difference": 0.163, "mean_absolute_difference_as_percent_of_the_mean_size": 12.7, "mean_absolute_difference_in_changes_between_members_as_percent_of_their_mean_size": 16.5}}}]}